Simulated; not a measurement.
{"material": "amorphous SiO₂/largely crystalline HfO₂ with an oxide layer of 75% C and 25% La", "family": "dipole layers between amorphous silica and largely crystalline hafnia", "design": {"dopant": "La", "codopant": "C", "share": 75}, "added_cations_1e14_per_cm2": {"C": 5.44, "La": 1.81}, "method": "Learned potentials made this structure. NEP89 quenched the two films, and PET-MAD relaxed them, and then, with every mass set to 25 u, melted the middle of the stack at 5000 K, held it at 3200 K for 4.5 ps, cooled it to 1400 K in 9 ps and then to 100 K, and relaxed it. r²SCAN at 500 eV (PAW, Γ point, dipole correction) then relaxed it for up to 12 steps, towards 0.12 eV/Å. Atoms tagged 0 stayed where the potentials put them, and those tagged 2 moved as one body. The undoped stacks' and crystalline oxides' values were calculated beforehand in the DFT code, with the same PAW files. A threshold shift is the vacuum step of a blank, which is the same stack with a layer of HfO₂, less this stack's. In trials with C alone, no chain of bonds joined the silica to the hafnia in 12 of 16 cells. The shift of such a cell is that of two separate faces with the oxide between them, and not of a bonded gate stack. About half of the carbon was free CO₂.", "check_against_measurements": "This method missed its check: for six elements, differences between mean shifts were 0.32 V off, where 0.25 was allowed and predicting no change gives 0.44. That supports a large change's direction, and not its size. The other quantities are unchecked.", "limits": "There is no silicon channel, gate metal or fixed charge, and the layer was put at the interface by hand. The potentials have no explicit long-range electrostatics. PET-MAD's energies favour large dipoles more than r²SCAN's do, so it probably exaggerates differences between layers. The slab's free faces can set its gap. The melt's height is fixed by an assumed volume for each oxide, which the added thickness mostly repeats.", "note": "This is one small glass. Its step scatters from glass to glass by 0.6 to 1.2 V, depending on the layer, so only the mean of many is a prediction. A state's shares are as the DFT code divides it among the atoms, and another division would give other shares.", "zero_of_the_shifts": "The blank only adds HfO₂ to HfO₂, which should shift nothing, yet its vacuum step lies 0.26 ± 0.05 V from that of the stack with no layer, for an unknown cause. So the zero of these shifts is unsure by about that much, and those from the blank were mostly more negative than the measured ones.", "r2SCAN": {"vacuum_step_hafnia_less_silica_eV": -1.199, "slab_gap_eV": 4.254, "highest_filled_state_shares": {"Si": 0.0, "O": 0.96, "Hf": 0.04, "C": 0.0, "La": 0.0}, "lowest_empty_state_shares": {"Si": 0.0, "O": 0.4, "Hf": 0.59, "C": 0.0, "La": 0.01}, "threshold_shift_V": -0.714, "largest_force_left_eV_per_angstrom": 0.556, "dopants": {"C": {"effective_coordination_number": 2.46, "oxygen_bond_angstrom": 1.221, "share_of_its_oxygens_on_Si": 0.07, "share_of_its_oxygens_on_Hf": 0.47}, "La": {"effective_coordination_number": 6.88, "oxygen_bond_angstrom": 2.5, "share_of_its_oxygens_on_Si": 0.14, "share_of_its_oxygens_on_Hf": 0.64}}, "Si_O_Si_bridges": 45, "oxygens_on_one_Si": 6, "O_O_bonds": 0}, "structure_from_the_learned_potentials": {"cell_angstrom": [10.5, 10.5, 30.0], "elements": "Si Si O O O O Si Si O Si Si Si O O Si O O O O O Si Si Si O Si Si O O Si Si O Si O O O O O Si Si O O O O O O O O O O O Si O Si O O O Si O O O Si O O O O O O O O Si Si O O O O O O O O Hf Hf O Hf Hf O O Hf O O Hf Hf O O O Hf O O O O O O O Hf O O Hf Hf Hf Hf O O Hf Hf O O O Hf Hf O O O O O O Hf O O Hf Hf O O O O Hf O O Hf O O O Hf O Hf O O C O O C O O C O O O O C La O C C O O O O La O", "tags": "01010001011101111101010101100000111011110001101110110101101000011001101012222211222222211221121212121111111222211221222111212212121221111122111111111111111111111111111", "positions_angstrom": [[0.085, 1.847, 6.241], [1.433, 8.624, 9.338], [5.733, 1.923, 8.903], [1.403, 4.195, 10.531], [9.48, 2.924, 5.609], [9.494, 8.159, 6.18], [8.336, 3.964, 6.236], [2.751, 0.09, 11.196], [6.788, 7.422, 5.951], [3.734, 5.707, 12.236], [6.902, 1.183, 9.783], [2.632, 3.267, 11.033], [6.843, 3.628, 5.662], [2.174, 9.574, 12.353], [5.42, 9.328, 10.534], [4.897, 5.84, 11.134], [6.132, 8.672, 11.847], [1.526, 2.713, 14.753], [8.656, 5.58, 6.132], [8.867, 2.387, 21.215], [0.212, 9.227, 6.532], [10.386, 4.738, 10.621], [4.4, 2.756, 8.508], [9.99, 5.316, 12.064], [8.275, 7.118, 6.612], [8.474, 6.653, 9.62], [2.208, 9.994, 9.791], [4.267, 8.167, 5.169], [3.259, 9.254, 5.919], [3.869, 7.798, 8.288], [1.657, 8.867, 5.808], [5.261, 3.991, 5.923], [6.453, 3.832, 11.602], [7.266, 5.591, 9.882], [4.41, 6.096, 13.722], [4.216, 2.88, 5.298], [4.362, 10.42, 11.121], [7.133, 2.665, 12.477], [6.434, 5.367, 11.23], [3.685, 3.299, 9.818], [1.594, 2.156, 5.691], [10.28, 0.24, 6.044], [2.362, 7.375, 8.716], [4.757, 8.173, 9.605], [2.374, 1.684, 11.408], [8.092, 7.309, 8.233], [8.344, 1.471, 9.134], [3.228, 4.164, 12.264], [8.621, 3.005, 13.136], [3.715, 9.208, 7.49], [7.904, 3.524, 14.574], [8.394, 7.831, 10.728], [5.203, 6.975, 5.848], [8.391, 3.056, 16.032], [8.313, 3.641, 7.817], [6.544, 10.107, 9.679], [7.507, 7.879, 12.097], [0.012, 2.103, 7.842], [9.918, 5.899, 9.556], [4.516, 6.73, 7.288], [3.172, 1.799, 5.968], [5.078, 5.465, 5.223], [3.427, 1.845, 7.579], [0.772, 8.091, 10.735], [9.592, 3.414, 10.136], [3.462, 0.288, 5.412], [4.916, 3.97, 7.535], [8.441, 8.135, 13.361], [6.997, 1.44, 11.432], [9.313, 2.744, 8.71], [1.54, 8.058, 12.192], [0.502, 9.185, 8.15], [0.068, 5.659, 15.083], [4.314, 4.198, 23.018], [1.838, 2.443, 24.776], [4.647, 5.948, 24.83], [9.897, 2.441, 24.83], [1.838, 5.945, 24.776], [3.704, 2.238, 21.15], [1.299, 7.099, 15.659], [3.204, 9.445, 23.303], [7.087, 9.446, 24.774], [5.792, 7.694, 24.404], [0.54, 4.19, 24.405], [4.314, 0.696, 23.019], [1.786, 7.696, 22.817], [0.539, 7.691, 24.404], [3.621, 9.425, 21.178], [0.611, 5.687, 20.215], [0.543, 0.691, 24.406], [8.455, 9.444, 23.303], [2.675, 5.519, 15.008], [7.811, 9.894, 17.596], [9.567, 0.692, 23.018], [2.687, 9.434, 19.347], [7.037, 7.691, 22.817], [1.499, 9.726, 17.498], [1.838, 9.443, 24.776], [9.268, 8.097, 19.055], [7.088, 5.946, 24.777], [6.584, 7.801, 19.258], [1.487, 0.408, 20.015], [2.545, 2.284, 19.543], [0.772, 2.738, 20.453], [9.072, 3.915, 18.849], [10.139, 7.518, 20.795], [9.768, 4.174, 20.667], [3.203, 5.947, 23.303], [5.789, 0.694, 24.405], [4.646, 9.444, 24.83], [7.084, 2.443, 24.775], [10.29, 0.914, 20.921], [9.377, 6.342, 13.607], [9.897, 5.942, 24.828], [1.787, 4.194, 22.82], [5.94, 5.851, 19.902], [8.454, 2.441, 23.304], [8.454, 5.942, 23.302], [4.644, 2.448, 24.831], [1.475, 6.519, 17.516], [6.067, 9.351, 21.003], [4.629, 5.576, 17.08], [9.564, 4.19, 23.019], [0.732, 3.634, 16.723], [3.204, 2.446, 23.303], [7.036, 0.693, 22.818], [4.535, 9.913, 15.935], [5.789, 4.195, 24.406], [9.67, 9.319, 17.487], [7.034, 4.196, 22.82], [9.095, 9.437, 21.23], [1.787, 0.696, 22.818], [9.565, 7.693, 23.016], [4.925, 7.577, 20.791], [8.828, 5.973, 21.186], [9.964, 7.941, 16.16], [5.033, 0.619, 20.866], [3.298, 7.612, 14.974], [4.315, 7.696, 23.016], [9.897, 9.442, 24.829], [7.647, 9.596, 19.698], [9.39, 0.438, 19.208], [2.388, 6.064, 19.346], [6.687, 0.937, 19.732], [6.47, 2.822, 14.014], [1.213, 0.503, 17.205], [1.348, 8.093, 19.966], [3.828, 7.73, 19.086], [5.129, 4.595, 17.421], [5.848, 1.227, 16.513], [3.968, 0.596, 19.155], [1.133, 3.179, 15.727], [2.653, 6.868, 11.991], [0.05, 0.646, 16.682], [5.631, 3.598, 17.742], [7.165, 6.272, 12.375], [3.478, 6.406, 14.607], [7.932, 1.985, 18.04], [2.822, 4.158, 18.965], [5.196, 0.31, 16.225], [6.65, 6.502, 19.063], [8.06, 5.154, 14.696], [0.682, 7.641, 13.5], [7.284, 6.018, 18.106], [1.999, 1.43, 17.482], [9.307, 5.393, 17.064], [3.448, 6.205, 21.147]]}, "structure_after_r2SCAN": {"cell_angstrom": [10.5, 10.5, 30.0], "elements": "Si Si O O O O Si Si O Si Si Si O O Si O O O O O Si Si Si O Si Si O O Si Si O Si O O O O O Si Si O O O O O O O O O O O Si O Si O O O Si O O O Si O O O O O O O O Si Si O O O O O O O O Hf Hf O Hf Hf O O Hf O O Hf Hf O O O Hf O O O O O O O Hf O O Hf Hf Hf Hf O O Hf Hf O O O Hf Hf O O O O O O Hf O O Hf Hf O O O O Hf O O Hf O O O Hf O Hf O O C O O C O O C O O O O C La O C C O O O O La O", "tags": "01010001011101111101010101100000111011110001101110110101101000011001101012222211222222211221121212121111111222211221222111212212121221111122111111111111111111111111111", "positions_angstrom": [[0.085, 1.847, 6.241], [1.428, 8.606, 9.344], [5.733, 1.923, 8.903], [1.384, 4.134, 10.633], [9.48, 2.924, 5.609], [9.494, 8.159, 6.18], [8.336, 3.964, 6.236], [2.785, 0.02, 11.218], [6.788, 7.422, 5.951], [3.819, 5.623, 12.186], [6.899, 1.123, 9.709], [2.64, 3.2, 11.048], [6.843, 3.628, 5.662], [2.233, 9.475, 12.368], [5.456, 9.283, 10.504], [4.98, 5.76, 11.088], [6.211, 8.635, 11.796], [1.615, 2.177, 14.331], [8.656, 5.58, 6.132], [8.693, 1.53, 20.879], [0.212, 9.227, 6.532], [10.376, 4.711, 10.645], [4.4, 2.756, 8.508], [9.894, 5.295, 12.05], [8.275, 7.118, 6.612], [8.54, 6.632, 9.596], [2.211, 9.961, 9.811], [4.267, 8.167, 5.169], [3.259, 9.254, 5.919], [3.869, 7.798, 8.288], [1.657, 8.867, 5.808], [5.261, 3.991, 5.923], [6.576, 3.756, 11.507], [7.348, 5.561, 9.86], [4.518, 5.971, 13.674], [4.216, 2.88, 5.298], [4.395, 10.353, 11.122], [7.128, 2.532, 12.382], [6.518, 5.302, 11.195], [3.644, 3.28, 9.795], [1.594, 2.156, 5.691], [10.28, 0.24, 6.044], [2.362, 7.375, 8.716], [4.754, 8.127, 9.612], [2.419, 1.615, 11.423], [8.092, 7.309, 8.233], [8.347, 1.451, 9.098], [3.316, 4.085, 12.236], [8.606, 2.775, 13.089], [3.715, 9.208, 7.49], [7.845, 3.264, 14.501], [8.465, 7.79, 10.722], [5.203, 6.975, 5.848], [8.275, 2.672, 15.924], [8.313, 3.641, 7.817], [6.528, 10.051, 9.57], [7.574, 7.829, 12.082], [0.012, 2.103, 7.842], [9.981, 5.865, 9.53], [4.516, 6.73, 7.288], [3.172, 1.799, 5.968], [5.078, 5.465, 5.223], [3.427, 1.845, 7.579], [0.806, 8.032, 10.748], [9.582, 3.394, 10.139], [3.462, 0.288, 5.412], [4.916, 3.97, 7.535], [8.47, 8.069, 13.372], [6.96, 1.31, 11.36], [9.313, 2.744, 8.71], [1.598, 7.956, 12.189], [0.502, 9.185, 8.15], [0.16, 5.138, 14.811], [4.111, 3.332, 22.689], [1.635, 1.577, 24.447], [4.444, 5.082, 24.501], [9.694, 1.575, 24.502], [1.635, 5.08, 24.448], [3.509, 1.396, 20.832], [1.302, 6.578, 15.475], [3.001, 8.579, 22.974], [6.884, 8.581, 24.446], [5.589, 6.828, 24.076], [0.337, 3.324, 24.076], [4.111, -0.17, 22.69], [1.583, 6.83, 22.488], [0.336, 6.826, 24.075], [3.428, 8.581, 20.845], [0.423, 4.866, 19.852], [0.34, -0.175, 24.077], [8.252, 8.578, 22.974], [2.765, 5.142, 14.79], [7.559, 9.078, 17.284], [9.364, -0.173, 22.689], [2.498, 8.585, 19.008], [6.834, 6.826, 22.488], [1.288, 8.921, 17.132], [1.635, 8.577, 24.447], [9.154, 7.256, 18.663], [6.885, 5.081, 24.448], [6.469, 6.917, 19.014], [1.294, -0.443, 19.666], [2.357, 1.428, 19.222], [0.618, 1.863, 20.192], [9.006, 3.121, 18.598], [9.948, 6.687, 20.456], [9.66, 3.33, 20.42], [3.0, 5.082, 22.974], [5.586, -0.172, 24.076], [4.443, 8.578, 24.501], [6.881, 1.577, 24.446], [10.111, 0.056, 20.606], [9.295, 6.198, 13.702], [9.694, 5.076, 24.499], [1.584, 3.329, 22.491], [5.724, 4.979, 19.583], [8.25, 1.575, 22.975], [8.251, 5.076, 22.974], [4.441, 1.582, 24.502], [1.276, 5.849, 17.3], [5.874, 8.523, 20.68], [4.517, 4.493, 16.851], [9.361, 3.324, 22.69], [0.706, 2.972, 16.309], [3.001, 1.581, 22.974], [6.833, -0.172, 22.49], [4.294, 9.558, 15.854], [5.586, 3.33, 24.077], [9.41, 8.566, 17.129], [6.831, 3.33, 22.491], [8.884, 8.575, 20.89], [1.584, -0.169, 22.489], [9.362, 6.827, 22.687], [4.765, 6.737, 20.482], [8.668, 5.12, 20.874], [9.717, 7.216, 15.752], [4.836, -0.218, 20.544], [3.379, 7.199, 15.183], [4.112, 6.83, 22.687], [9.694, 8.576, 24.501], [7.436, 8.783, 19.359], [9.2, -0.405, 18.88], [2.238, 5.235, 19.065], [6.494, 0.11, 19.413], [6.4, 2.688, 13.877], [0.985, -0.288, 16.871], [1.191, 7.27, 19.724], [3.674, 6.886, 18.776], [4.94, 3.546, 17.353], [6.002, 0.636, 15.941], [3.775, -0.242, 18.834], [1.157, 2.593, 15.302], [2.744, 6.796, 11.965], [-0.18, -0.126, 16.359], [5.373, 2.571, 17.827], [7.208, 6.216, 12.366], [3.581, 6.093, 14.595], [7.814, 1.308, 17.821], [2.585, 3.319, 18.647], [5.15, -0.169, 15.909], [6.492, 5.615, 18.778], [8.038, 4.881, 14.689], [0.776, 7.472, 13.503], [7.135, 5.127, 17.836], [1.756, 0.639, 17.184], [9.37, 4.774, 16.934], [3.28, 5.345, 20.832]]}, "run_times": ["melt and quench of 2 cells with the learned potential PET-MAD, 64 runs (167 atoms): 2,798 to 6,594 s each on 4 vCPUs (AMD EPYC, Intel Xeon).", "r²SCAN relaxation, 121 runs (167 atoms): 194 to 1,022 s each on 16 vCPUs (AMD EPYC, Intel Xeon).", "HSE06 single point, 4 runs (167 atoms): 457 to 934 s each on 16 vCPUs (AMD EPYC, Intel Xeon)."]}